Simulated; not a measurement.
{"formula": "CsLiFe2Cl6", "space_group": "P1", "property": "band gap", "method": {"name": "HSE06, without phonons or spin–orbit coupling", "program": "dft", "known_error": "In our tests on 44 magnetic insulators of 3d metals, HSE06 missed the measured gap, mostly an edge of absorption, by 0.7 eV on average, and was usually too wide."}, "notes": ["Whether the gap is direct is judged in the zone of the magnetic cell, which is twice as large as the crystal's primitive cell and folds its bands.", "Excitations within a partly filled d shell can absorb light far below this gap.", "The remaining notes are on the crystal's structure and ground state.", "r²SCAN+U+rVV10 can choose the wrong magnetic order, or give one to a crystal that really has none."], "caution": "The crystal's structure or ground state is in some doubt; see the notes after the results.", "structure": {"cell": {"a": 6.406, "b": 6.976, "c": 7.527, "alpha": 58.57, "beta": 78.64, "gamma": 87.32}, "sites": [["Cs", "1a", 0, 0, 0], ["Li", "1a", 0.3971, 0.5361, 0.6459], ["Fe", "1a", 0.2532, 0.3978, 0.2737], ["Fe", "1a", 0.689, 0.1261, 0.4918], ["Cl", "1a", 0.0528, 0.0475, 0.4868], ["Cl", "1a", 0.1128, 0.5416, 0.4809], ["Cl", "1a", 0.1831, 0.5251, 0.9444], ["Cl", "1a", 0.543, 0.1678, 0.7737], ["Cl", "1a", 0.5801, 0.8827, 0.406], ["Cl", "1a", 0.6254, 0.4767, 0.2009]], "relaxed_in": "r²SCAN+U+rVV10 (U = 2.5 eV on Fe)", "starting_structure": "a calculated one from the Alexandria database"}, "values": {"band_gap_eV": 3.71, "gap_type": "indirect", "least_direct_gap_eV": 3.75, "sizes_of_the_largest_moments_within_atomic_spheres_μB": {"Fe": 3.49}}, "ground_state": {"method": "r²SCAN+U+rVV10", "program": "dft", "energy_above_hull_meV_per_atom": 92, "band_gap_eV": 2.97, "magnetic_order": "antiferromagnetic"}, "notes_on_the_results": {"notes": ["The remaining notes are on the crystal's structure and ground state.", "The crystal's relaxation moved far from the starting structure."]}, "run_times": {"this_property": ["HSE06 single point with band energies (20 atoms, 18 k-points, bands at 8 k-points, spin-polarised): 1.9 min on 32 vCPUs (Intel Xeon)."]}}